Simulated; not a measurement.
{"formula": "HfMo2", "space_group": "Fd-3m", "property": "relaxed structure and ground state", "method": {"name": "rVV10", "program": "VASP 6.6.1", "in_general": "The crystal is relaxed with density functional theory in VASP, a plane-wave PAW code, using rVV10, a nonlocal van der Waals functional, with spin. DFT starts from a learned potential's guess (PET-MAD or PET-OMat) where that lies near the starting structure, and from the starting structure too where the guess goes far. A few collinear magnetic orders are tried wherever a moment survives, and the relaxation keeps the starting symmetry unless such an order lowers it. All this is at 0 K, for perfectly ordered crystals, without zero-point energy, spin–orbit coupling or a Hubbard U. VASP gives the energies, forces and stresses, and our own optimiser moves the atoms and the cell, with the stress corrected for the finite cutoff."}, "structure": {"origin_choice": 2, "cell": {"a": 7.62}, "sites": [["Hf", "8a", 0.125, 0.125, 0.125], ["Mo", "16d", 0.5, 0.5, 0.5]], "relaxed_in": "rVV10", "starting_structure": "a measured one from the Crystallography Open Database", "before_relaxation": {"space_group": "Fd-3m", "origin_choice": 2, "cell": {"a": 7.545}, "sites": [["Hf", "8a", 0.125, 0.125, 0.125], ["Mo", "16d", 0.5, 0.5, 0.5]]}}, "values": {"volume_Å3_per_atom": 18.43, "density_g_per_cm3": 11.12, "formation_energy_eV_per_atom": -0.142, "band_gap_eV": 0.0, "magnetic_order": "none"}, "measured": ["Measured at an unlisted temperature: a = 7.545 Å (Rapp, Journal of the Less-Common Metals 21, 27, 1970; COD 1522747). The relaxed volume is 3.0% larger."], "notes_on_the_results": {"notes": ["Relaxed HfMo₂: space group Fd-3m, 6 atoms in the primitive cell, 18.43 Å³ per atom, 11.12 g/cm³", "Neighbours: Hf has 12 Mo at 3.16 Å and 4 Hf at 3.30 Å. Mo has 6 Mo at 2.69 Å and 6 Hf at 3.16 Å [icosahedron].", "Formation energy: −0.142 eV per atom, from hcp Hf (space group P6_3/mmc) and bcc Mo (space group Im-3m).", "Magnetism: no moments. No lower state came from starting with parallel spins.", "Band gap (rVV10): none, so it is a metal. The density of states at the Fermi level, averaged over about 0.1 eV, is 0.52 per eV per atom."]}, "run_times": {"this_calculation": ["VASP, rVV10 single point, 4 runs (6 atoms): from 27 s (6×6×6 k-mesh, light settings) to 51 s (6×6×6 k-mesh, spin-polarised, light settings) on 16 vCPUs, summing to 2.5 min.", "The learned potential PET-OMat, finite-difference Hessian to precondition DFT's relaxation (6 atoms): 12 s on 4 vCPUs (AMD EPYC).", "VASP, rVV10 relaxation (6 atoms, 6×6×6 k-mesh, 3 steps): 99 s on 16 vCPUs (AMD EPYC).", "VASP, rVV10 single point with band energies (6 atoms, 432 k-points, bands at 45 k-points): 58 s on 16 vCPUs (Intel Xeon).", "Together these used 83 vCPU-minutes."]}}